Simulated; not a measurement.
{"formula": "Y2FeIr4P3", "space_group": "P-4m2", "property": "orbital make-up of the electronic states", "method": {"name": "r²SCAN, with Löwdin's projections of the states", "program": "our DFT code", "known_error": "In our tests on 61 crystals, our DFT code and VASP agreed within 0.05 eV on a centre and 1 point on a share nine times in ten, but another choice of orbitals often changes a share by 10 to 60% of itself, and typically moves a centre by 0.1 eV, or by 0.3 for an early metal's d and 0.7 for a metal's p."}, "notes": ["Our DFT code projects the states on free atoms' orbitals, made orthogonal by Löwdin's method, and our own script averages over energy, so counts and shares are approximate.", "A shell's centre is the mean energy of the middle 80% of its filled states, over all its element's atoms, and its marks are the means around their 10% and 90% points. Its count includes its share of the bonds, so a formally empty shell has one too.", "Energies are from the Fermi level, and states are counted down to −12 eV, or −17 for Y 4d and P 3p. A shell may have gaps between its marks, so its centre is a mean and needn't be a level. Weight in a distant band can pull a mark far out, and the centre too.", "Densities of states are of both spins, and are converged to about 5%, except beside narrow peaks and in dips. Those at the Fermi level are averaged over about 0.1 eV, so beside a steep edge they take in its tail.", "The rest of the states lies in shells that aren't named, such as most elements' outer s, or in no orbital, as between the atoms. Most metals' empty p shells aren't projected on, so their neighbours' counts and shares take in part of that weight.", "The d shell of Y is wide enough to take in part of the neighbours' states, so its weight in the filled states and at the Fermi level can be too high.", "These states are calculated without spin–orbit coupling, which would split Ir 5d.", "The remaining notes are on the crystal's structure and ground state.", "r²SCAN puts the magnetic metals Cr, Fe and Co too low in energy beside many of their compounds, so one that has been made can seem unstable, most of all where that element is among its competing phases.", "r²SCAN can give a metal moments that are too large, or that the real one lacks, and can choose the wrong order."], "caution": "The crystal's structure or ground state is in some doubt; see the notes after the results.", "values": {"filled_shells": {"Y 4d": {"electrons_per_atom": 2.2, "centre_eV": -3.18, "lower_mark_eV": -8.9, "upper_mark_eV": -0.6}, "Fe 3d": {"electrons_per_atom": 6.6, "centre_eV": -3.03, "lower_mark_eV": -5.1, "upper_mark_eV": -0.7}, "Ir 5d": {"electrons_per_atom": 7.9, "centre_eV": -3.8, "lower_mark_eV": -6.4, "upper_mark_eV": -1.6}, "P 3p": {"electrons_per_atom": 3.6, "centre_eV": -5.62, "lower_mark_eV": -7.7, "upper_mark_eV": -1.5}}, "states_at_the_fermi_level_per_eV_per_atom": 0.21, "mean_states_per_eV_per_atom_in_ranges_from_the_fermi_level": {"−1.5 to 0 eV": 0.52, "−0.3 to 0 eV": 0.24, "0 to 0.3 eV": 0.23, "0 to 1.5 eV": 0.48}, "shares_at_the_fermi_level_percent": {"Ir 5d": 36, "Y 4d": 24, "P 3p": 15, "Fe 3d": 12, "the rest": 13}, "states_at_the_fermi_level_per_eV_per_atom_of_its_element": {"Y 4d": 0.25, "Fe 3d": 0.24, "Ir 5d": 0.19, "P 3p": 0.11}}, "structure": {"cell": {"a": 4.032, "c": 9.87}, "sites": [["Y", "2g", 0, 0.5, 0.2478], ["Fe", "1a", 0, 0, 0], ["Ir", "1c", 0.5, 0.5, 0.5], ["Ir", "1d", 0, 0, 0.5], ["Ir", "2g", 0, 0.5, 0.8674], ["P", "1b", 0.5, 0.5, 0], ["P", "2g", 0, 0.5, 0.638]], "relaxed_in": "r²SCAN", "starting_structure": "a calculated one from the Alexandria database"}, "ground_state": {"method": "r²SCAN", "program": "our DFT code", "energy_above_hull_meV_per_atom": 35, "magnetic_order": "antiferromagnetic", "kind_of_order_is_decided_in_this_method": false}, "notes_on_the_results": {"notes": ["Within 1.5 eV of the Fermi level the density of states, per eV and atom and averaged over about 0.1 eV, is highest (0.72) at +0.80 eV. Within 1.5 eV of the Fermi level it is lowest (0.20) at +0.05 eV.", "The remaining notes are on the crystal's structure and ground state.", "The magnetic order is undecided, since the lowest states are too close to rank with confidence."]}, "run_times": {"this_property": ["Our DFT code, r²SCAN single point with density of states (20 atoms, 243 k-points, 1,024-point k-mesh for the density of states, spin-polarised): 1.8 min on 16 vCPUs (AMD EPYC)."]}}